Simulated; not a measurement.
{"formula": "CsLaBeSe3", "space_group": "Cmcm", "property": "effective masses", "method": {"name": "r²SCAN+rVV10 without spin–orbit coupling or phonons, as the bare bands' conductivity masses, averaged over each edge's carriers at 300 K", "program": "The DFT code and BoltzTraP2 26.3.1", "known_error": "In our tests against HSE06 with spin–orbit coupling, r²SCAN's mean masses were 8% off for the electrons of 12 semiconductors and 13% off for the holes of nine, which were mostly too light."}, "notes": ["A carrier's mass is the harmonic mean over directions.", "The distance to the next band is the least at one k-point, among the states within 0.1 eV of the edge.", "Coordinates of k are in the reciprocal axes of the conventional cell.", "The remaining notes are on the crystal's structure and ground state.", "The gap in r²SCAN+rVV10 is typically 20 to 30% too narrow, by our tests."], "values": {"electron_mass_mₑ": 0.75, "electron_masses_by_direction_mₑ": {"along a": 0.41, "along b": 1.2, "along c": 1.3}, "electron_density_of_states_mass_mₑ": 0.83, "effective_density_of_conduction_states_at_300_K_per_cm3": 1.9e+19, "conduction_bottom_at": "zone-boundary point k = (0, 1, 0)", "distance_to_the_next_conduction_band_eV": 0.18, "hole_mass_mₑ": 1.3, "hole_masses_by_direction_mₑ": {"along a": 0.5, "along b": 5.5, "along c": 12}, "hole_density_of_states_mass_mₑ": 3.7, "effective_density_of_valence_states_at_300_K_per_cm3": 1.8e+20, "valence_top_at": "Γ", "distance_to_the_next_valence_band_eV": 0.0}, "structure": {"cell": {"a": 4.226, "b": 15.643, "c": 11.383}, "sites": [["Cs", "4c", 0, 0.2639, 0.25], ["La", "4a", 0, 0, 0], ["Be", "4c", 0, 0.5454, 0.25], ["Se", "4c", 0, 0.9534, 0.25], ["Se", "8f", 0, 0.3805, 0.5846]], "relaxed_in": "r²SCAN+rVV10", "starting_structure": "a calculated one from the Open Quantum Materials Database"}, "ground_state": {"method": "r²SCAN+rVV10", "program": "dft", "energy_above_hull_meV_per_atom": 65, "magnetic_order": "none"}, "run_times": {"this_property": ["r²SCAN+rVV10 single point with band energies, 6 runs (12 atoms, 24 k-points): from 5 s (bands at 34 k-points) to 39 s (bands at 320 k-points) on 16 vCPUs, summing to 2.4 min.", "BoltzTraP2, band interpolation and Boltzmann transport (12 atoms, 7 bands, 705 irreducible k-points): 17 s on 4 vCPUs (AMD EPYC).", "Together these used 40 vCPU-minutes."]}}